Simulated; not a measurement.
{"formula": "TlIrH2Cl8", "space_group": "P-1", "property": "band gap", "method": {"name": "HSE06, without phonons or spin–orbit coupling, but for the values that name the coupling", "program": "dft", "known_error": "We have no test on such crystals, and in our tests on nine compounds of Pd, Pt or Ir without moments, none an oxide, fluoride or chloride, HSE06 missed the measured gap by 0.3 eV on average, either way."}, "notes": ["In our tests on eight semiconductors of Ru or Ir, HSE06's gaps were 0.3 eV wider than measured on average, and r²SCAN's were the nearer in six.", "The change that spin–orbit coupling makes to the gap is from HSE06 made self-consistent with it.", "In our tests on five halides of Tl or Pb, HSE06's gap with the coupling was 0.4 to 1.0 eV narrower than the measured one.", "Coordinates of k are in the reciprocal axes of the conventional cell."], "structure": {"cell": {"a": 5.939, "b": 6.256, "c": 7.32, "alpha": 88.79, "beta": 89.17, "gamma": 87.13}, "sites": [["Tl", "1a", 0, 0, 0], ["Ir", "1b", 0, 0, 0.5], ["H", "2i", 0.2591, 0.3151, 0.2384], ["Cl", "2i", 0.211, 0.8173, 0.2764], ["Cl", "2i", 0.2347, 0.8493, 0.7253], ["Cl", "2i", 0.2363, 0.2906, 0.4695], ["Cl", "2i", 0.2774, 0.3303, 0.0395]], "relaxed_in": "r²SCAN+rVV10", "starting_structure": "a calculated one from the Alexandria database"}, "values": {"band_gap_eV": 2.05, "gap_type": "indirect", "valence_top_at": "zone-boundary point k = (0.5, 0.5, 0)", "conduction_bottom_at": "Γ", "least_direct_gap_eV": 2.12, "least_direct_gap_at": "zone-boundary point k = (0.5, 0.5, 0.5)", "band_gap_with_spin_orbit_eV": 1.98, "least_direct_gap_with_spin_orbit_eV": 2.05}, "ground_state": {"method": "r²SCAN+rVV10", "program": "dft", "energy_above_hull_meV_per_atom": 41, "band_gap_eV": 1.18, "band_gap_with_spin_orbit_eV": 1.15, "magnetic_order": "none"}, "run_times": {"this_property": ["HSE06 single point with band energies, 2 runs (12 atoms): 11 s (18 k-points, bands at 3 k-points) and 16 s (60 k-points, bands at 8 k-points) on 16 vCPUs.", "HSE06+SOC single point with band energies (12 atoms, 18 k-points, bands at 3 k-points): 2.4 min on 16 vCPUs (Intel Xeon).", "Together these used 45 vCPU-minutes."]}}